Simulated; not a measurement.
{"formula": "Sr2AgCl6", "space_group": "P2_1/c", "property": "magnetic ground state among collinear orders", "method": {"name": "r²SCAN+rVV10", "program": "dft", "known_error": "On insulators without a U in our tests, it told rightly whether a magnet has a net moment or is an antiferromagnet in 124 of 135, missed measured ordered moments by 0.4 μB on average, and gave an order to 9 of 22 that really have none. Its competing phases and elements may have used any of our builds. Put on one zero, their energies agreed within 0.13 meV per atom in nine of ten, but about one magnetic run in fifty ended in another state."}, "notes": ["The moments are spins alone, and a site's is that within a sphere whose radius is about 0.4 of its atom's shortest bond.", "A label such as Cl1 counts that element's sites, in the structure's order.", "Without a U, the gap in r²SCAN+rVV10 of a compound with moments on an open d shell can be several times too narrow."], "caution": "Some of these results are doubtful; see the notes after them.", "values": {"magnetic_order": "ferromagnetic", "kind_of_order_is_decided_in_this_method": false, "net_moment_μB_per_formula_unit": 1.0, "magnetisation_T": 0.051, "site_moments_μB": {"Ag": 0.38, "Cl1": 0.13, "Cl3": 0.12}, "list_of_orders": [{"order": "parallel spins", "energy_meV_per_magnetic_atom": 0}, {"order": "spins opposed in none of the Ag–Ag pairs at 6.32 Å and half at 6.78 Å", "energy_meV_per_magnetic_atom": 0.0}, {"order": "spins opposed in all of the Ag–Ag pairs at 6.32 Å and all at 6.78 Å", "energy_meV_per_magnetic_atom": 0.3}, {"order": "spins opposed in all of the Ag–Ag pairs at 6.32 Å and none at 6.78 Å", "energy_meV_per_magnetic_atom": 0.3}]}, "structure": {"cell": {"a": 6.32, "b": 7.904, "c": 11.027, "beta": 124.39}, "sites": [["Ag", "2a", 0, 0, 0], ["Sr", "4e", 0.2894, 0.1192, 0.7402], ["Cl", "4e", 0.1404, 0.0284, 0.2556], ["Cl", "4e", 0.224, 0.6737, 0.0586], ["Cl", "4e", 0.3884, 0.161, 0.0538]], "relaxed_in": "r²SCAN+rVV10", "starting_structure": "a calculated one from the Alexandria database"}, "ground_state": {"method": "r²SCAN+rVV10", "program": "dft", "energy_above_hull_meV_per_atom": 14}, "notes_on_the_results": {"notes": ["By their coarse meshes of k-points, the list's energies can be several meV off.", "The lowest orders that were compared lie within 1 meV per magnetic atom of each other, so in this method the crystal would order only below about 10 K, if at all, unless other pairs of spins couple more strongly.", "The magnetic order is undecided, since the lowest states are too close to rank with confidence. One of them has opposed spins and no net moment, and the values are for another.", "This is the lowest state found from seven collinear starts. The list's distances and energies, per Ag, are from rougher runs with fewer k-points, on the structure relaxed from parallel spins. With the full k-points, and relaxed only where that promised a gain, the best other state lies within 0.1 meV per Ag of it. The gap depends on the order: in r²SCAN+rVV10 and on the same k-points, another state, with opposed spins and no net moment, has a gap that is 0.07 eV wider. The list leaves out further states, from +0.8 up."]}}